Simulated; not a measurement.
{"formula": "TiH2", "space_group": "Fm-3m", "property": "relaxed structure and ground state", "method": {"name": "PBEsol", "program": "dft", "in_general": "The crystal is relaxed with density functional theory in a plane-wave PAW code, using PBEsol, a GGA functional, with spin. DFT starts from a learned potential's guess (PET-MAD or PET-OMat) where that lies near the starting structure, and from the starting structure too where the guess goes far. A few collinear magnetic orders are tried wherever a moment survives, and the relaxation keeps the starting symmetry unless such an order lowers it. All this is at 0 K, for perfectly ordered crystals, without zero-point energy, spin–orbit coupling, a Hubbard U or long-range dispersion forces."}, "structure": {"cell": {"a": 4.376}, "sites": [["Ti", "4a", 0, 0, 0], ["H", "8c", 0.25, 0.25, 0.25]], "relaxed_in": "PBEsol", "starting_structure": "a calculated one from the Materials Project", "before_relaxation": {"space_group": "Fm-3m", "cell": {"a": 4.409}, "sites": [["Ti", "4a", 0, 0, 0], ["H", "8c", 0.25, 0.25, 0.25]]}}, "values": {"volume_Å3_per_atom": 6.98, "density_g_per_cm3": 3.96, "formation_energy_eV_per_atom": -0.592, "band_gap_eV": 0.0, "magnetic_order": "none"}, "measured": ["Measured at an unlisted temperature, in space group I4/mmm: a = 3.193 Å and c = 4.267 Å (Yakel, Acta Crystallographica 11, 46, 1958; COD 2310984). That crystal had deuterium in place of hydrogen. The relaxed volume is 3.7% smaller. The relaxed crystal is more symmetric than the measured one: its cell's shape differs by strains of up to 3.8%."], "notes_on_the_results": {"notes": ["Relaxed TiH₂: space group Fm-3m, 3 atoms in the primitive cell, 6.98 Å³ per atom, 3.96 g/cm³", "Neighbours: Ti has 8 H at 1.89 Å and 12 Ti at 3.09 Å [TiH₈ cube]. H has 4 Ti at 1.89 Å.", "Formation energy: −0.592 eV per atom, from ω-Ti (space group P6/mmm; PBEsol puts this form 14 meV per atom lower than hcp Ti) and H₂ molecules.", "Magnetism: no moments.", "This is the lowest state found from five collinear starts. On the structure relaxed from parallel spins, rougher runs with fewer k-points give the states these energies in meV per Ti: parallel, −1.4; no moments, 0. With each relaxed and with the full k-points, the lowest of them loses its moments.", "Band gap (PBEsol): none, so it is a metal. The density of states at the Fermi level, averaged over about 0.1 eV, is 0.67 per eV per atom."]}, "run_times": {"this_calculation": ["The learned potential PET-MAD, first guess at the structure, which DFT may not use (3 atoms): 11 s on 4 vCPUs (AMD EPYC).", "PBEsol single point, 8 runs: from 2 s (3 atoms, 432 k-points, spin-polarised) to 2 s (6 atoms, 864 k-points, spin-polarised, light settings) on 4 vCPUs (AMD EPYC), summing to 16 s.", "PBEsol relaxation, 4 runs (3 atoms): from 3 s (12×12×12 k-mesh, 6 steps) to 5 s (21×21×21 k-mesh, spin-polarised, 5 steps) on 4 vCPUs (AMD EPYC), summing to 17 s.", "PBEsol single point with band energies (3 atoms, 13×13×13 k-mesh, bands at 298 k-points): 4 s on 4 vCPUs (AMD EPYC).", "Together these used 3.2 vCPU-minutes."]}}